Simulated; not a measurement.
{"formula": "Nb2Co3Ir3", "space_group": "Pm", "property": "orbital make-up of the electronic states", "method": {"name": "r²SCAN, with Löwdin's projections of the states", "program": "our DFT code", "known_error": "In our tests on 61 crystals, our DFT code and VASP agreed within 0.05 eV on a centre and 1 point on a share nine times in ten, but another choice of orbitals often changes a share by 10 to 60% of itself, and typically moves a centre by 0.1 eV, or by 0.3 for an early metal's d and 0.7 for a metal's p."}, "notes": ["Our DFT code projects the states on free atoms' orbitals, made orthogonal by Löwdin's method, and our own script averages over energy, so counts and shares are approximate.", "A shell's centre is the mean energy of the middle 80% of its filled states, over all its element's atoms, and its marks are the means around their 10% and 90% points. Its count includes its share of the bonds, so a formally empty shell has one too.", "Energies are from the Fermi level, and states are counted down to −12 eV, or −17 for Nb 4d. A shell may have gaps between its marks, so its centre is a mean and needn't be a level. Weight in a distant band can pull a mark far out, and the centre too.", "Densities of states are of both spins, and are converged to about 5%, except beside narrow peaks and in dips. Those at the Fermi level are averaged over about 0.1 eV, so beside a steep edge they take in its tail.", "The rest of the states lies in shells that aren't named, such as most elements' outer s, or in no orbital, as between the atoms. Most metals' empty p shells aren't projected on, so their neighbours' counts and shares take in part of that weight.", "These states are calculated without spin–orbit coupling, which would split Ir 5d.", "The remaining notes are on the crystal's structure and ground state.", "r²SCAN puts the magnetic metals Cr, Fe and Co too low in energy beside many of their compounds, so one that has been made can seem unstable, most of all where that element is among its competing phases.", "r²SCAN can give a metal moments that are too large, or that the real one lacks, and can choose the wrong order."], "structure": {"cell": {"a": 5.387, "b": 4.343, "c": 5.401, "beta": 119.8}, "sites": [["Nb", "1a", 0, 0, 0], ["Nb", "1b", 0.3277, 0.5, 0.6626], ["Co", "1a", 0.5021, 0, 0.0049], ["Co", "1a", 0.9903, 0, 0.493], ["Co", "1b", 0.342, 0.5, 0.1708], ["Ir", "1a", 0.4929, 0, 0.4793], ["Ir", "1b", 0.8153, 0.5, 0.1628], ["Ir", "1b", 0.8351, 0.5, 0.6567]], "relaxed_in": "r²SCAN", "starting_structure": "a calculated one from the Open Quantum Materials Database"}, "values": {"filled_shells": {"Nb 4d": {"electrons_per_atom": 4.3, "centre_eV": -3.22, "lower_mark_eV": -5.9, "upper_mark_eV": -0.8}, "Co 3d": {"electrons_per_atom": 7.7, "centre_eV": -2.33, "lower_mark_eV": -4.5, "upper_mark_eV": -0.8}, "Ir 5d": {"electrons_per_atom": 7.9, "centre_eV": -3.61, "lower_mark_eV": -5.8, "upper_mark_eV": -1.2}}, "states_at_the_fermi_level_per_eV_per_atom": 0.47, "mean_states_per_eV_per_atom_in_ranges_from_the_fermi_level": {"−1.5 to 0 eV": 1.09, "−0.3 to 0 eV": 0.47, "0 to 0.3 eV": 0.49, "0 to 1.5 eV": 0.72}, "shares_at_the_fermi_level_percent": {"Co 3d": 42, "Ir 5d": 29, "Nb 4d": 16, "the rest": 13}, "states_at_the_fermi_level_per_eV_per_atom_of_its_element": {"Nb 4d": 0.3, "Co 3d": 0.53, "Ir 5d": 0.36}}, "ground_state": {"method": "r²SCAN", "program": "our DFT code", "energy_above_hull_meV_per_atom": 14, "magnetic_order": "antiferromagnetic"}, "notes_on_the_results": {"notes": ["Within 1.5 eV of the Fermi level the density of states, per eV and atom and averaged over about 0.1 eV, is highest (1.62) at the lower end of that range. Within 1.5 eV of the Fermi level it is lowest (0.45) at −0.10 eV."]}, "run_times": {"this_property": ["Our DFT code, r²SCAN single point with density of states (16 atoms, 224 k-points, 1,260-point k-mesh for the density of states, spin-polarised): 6.9 min on 16 vCPUs (AMD EPYC)."]}}